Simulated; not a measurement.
{"formula": "La5O2NS4", "space_group": "C2/m", "property": "self-trapping of a carrier as a small polaron", "of": {"carrier": "electron"}, "method": {"name": "r²SCAN supercell at one k-point, searched from several distortions in PBEsol, with the carrier's self-interaction avoided by taking its energy from an orbital of the distorted, neutral cell and its forces from a run with a twentieth of it", "program": "VASP 6.6.1, with our DFT code for the permittivities", "known_error": "In 34 cases in oxides and halides, of which only three were free holes, it agreed with measurement on whether a carrier traps itself."}, "notes": ["Only a few of the crystal's bonds and sites were distorted, so a trap elsewhere isn't ruled out.", "The remaining notes are on the crystal's structure and ground state.", "The gap in r²SCAN is typically 20 to 30% too narrow, by our tests."], "values": {"trapping_energy_eV": 0.0}, "structure": {"cell": {"a": 15.784, "b": 4.097, "c": 16.79, "beta": 101.04}, "sites": [["La", "4i", 0.0165, 0, 0.1673], ["La", "4i", 0.0778, 0, 0.5933], ["La", "4i", 0.2667, 0, 0.2064], ["La", "4i", 0.3592, 0, 0.5859], ["La", "4i", 0.3756, 0, 0.9755], ["O", "4i", 0.1379, 0, 0.0964], ["O", "4i", 0.4966, 0, 0.0857], ["N", "4i", 0.0728, 0, 0.4504], ["S", "4i", 0.1785, 0, 0.9005], ["S", "4i", 0.2869, 0, 0.4058], ["S", "4i", 0.3424, 0, 0.7567], ["S", "4i", 0.453, 0, 0.2836]], "relaxed_in": "r²SCAN", "starting_structure": "a calculated one from the Materials Project"}, "ground_state": {"method": "r²SCAN", "program": "our DFT code", "energy_above_hull_meV_per_atom": 3, "magnetic_order": "none"}, "notes_on_the_results": {"notes": ["The supercell has 72 atoms, and its images lie 10.0 Å apart. In that cell, at one mean-value k-point, away from Γ, VASP relaxed four starting distortions with PBEsol, in which none bound the electron, and then the likeliest of them with r²SCAN. In r²SCAN, at that k-point, the undistorted cell's lowest empty orbital is 88% on La and 10% on S, counting only what lies within spheres about the atoms, which would miss much of it if it is s-like.", "No self-trapped electron was found. From the likeliest starting structure it spread too far to count as localised in both functionals, even when the forces that it exerts on the atoms were artificially increased. So the trapping energy is given as 0. A large polaron, wider than the cell, isn't ruled out.", "A starting distortion around a single atom was calculated for La, and for no other element. A lower state may have been missed, since the starting structures covered three of the five sites of La. Much of the conduction-band bottom lies on La, whose 4f levels r²SCAN puts too low, so the result is less certain than usual."]}, "run_times": {"this_property": ["Our DFT code, r²SCAN single point (24 atoms, 24 k-points): 19 s on 4 vCPUs (Intel Xeon).", "Our DFT code, r²SCAN DFPT Γ-point phonons, permittivity and Born charges with their ground state (24 atoms, 40 k-points, 160-point k-mesh for the field's response in a reduced basis): 66 min on 16 vCPUs (AMD EPYC).", "pydefect, finite-size charge corrections, 3 runs: 2 s each on 4 vCPUs (AMD EPYC), summing to 6 s."]}}